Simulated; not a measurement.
{"formula": "NiSe", "space_group": "P6_3/mmc", "property": "magnetic ordering temperature, exchange couplings and magnons", "method": {"name": "r²SCAN linear response, with a classical Monte Carlo", "program": "The DFT code and UppASD 6.0.2", "known_error": "On insulators it came within a fifth of the measured ordering temperature for 10 of 16 in our first test, but within a quarter for only 3 of 11 in a second, where it gave 0.5 to 5 times the measured one."}, "notes": ["The spins are turned slightly, with all the electrons free to relax, and the energy is mapped on E = −Σ J e·e over pairs of unit vectors, so a positive J favours parallel spins.", "The magnons are from linear spin-wave theory without anisotropy.", "The response is on a k-mesh of 486 points, with 52 empty bands and a smearing of 0.05 eV.", "The Curie–Weiss temperature is much rougher than an ordering temperature, and can have the wrong sign where couplings compete.", "A coupling's neighbours are the number of such pairs that an atom of its first site has, on average.", "With the same couplings, quantum spins S would have mean-field and Curie–Weiss temperatures (S + 1)/S times as large as these classical ones.", "For Cr, Mn, Fe and Ni, r²SCAN's couplings are about 1.1 to 1.7 times too strong (judging by Alaei et al., arXiv:2504.15764). Classical spins order too low, which partly hides that in the temperature.", "The remaining notes are on the crystal's structure and ground state.", "r²SCAN's large moments can open a gap in a chalcogenide or pnictide of Fe, Co or Ni that is really a metal, as FeSe is, though a real gap may also be over twice as wide.", "r²SCAN can choose the wrong magnetic order, or give one to a crystal that really has none."], "values": {"neel_temperature_K": 616, "mean_field_temperature_K": 726, "curie_weiss_temperature_K": -566, "model_keeps_the_order": true, "magnon_bandwidth_meV": 330, "fastest_magnon_speed_km_per_s": 110, "slowest_magnon_speed_km_per_s": 91, "mean_spins_with_what_they_induce_μB": {"Ni": 1.33}, "chief_couplings": [{"pair": "Ni–Ni", "distance_Å": 2.75, "neighbours": 2, "spins": "opposed", "J_meV": -12.6}, {"pair": "Ni–Ni", "distance_Å": 3.68, "neighbours": 6, "spins": "parallel", "J_meV": 4.3}, {"pair": "Ni–Ni", "distance_Å": 4.6, "neighbours": 12, "spins": "opposed", "J_meV": -11.2}, {"pair": "Ni–Ni", "distance_Å": 6.62, "neighbours": 12, "spins": "parallel", "J_meV": 0.8}, {"pair": "Ni–Ni", "distance_Å": 8.25, "neighbours": 2, "spins": "opposed", "J_meV": -0.8}, {"pair": "Ni–Ni", "distance_Å": 8.42, "neighbours": 6, "spins": "parallel", "J_meV": -3.9}, {"pair": "Ni–Ni", "distance_Å": 8.42, "neighbours": 6, "spins": "parallel", "J_meV": 0.8}, {"pair": "Ni–Ni", "distance_Å": 9.19, "neighbours": 12, "spins": "parallel", "J_meV": 0.6}]}, "structure": {"cell": {"a": 3.681, "c": 5.503}, "sites": [["Ni", "2a", 0, 0, 0], ["Se", "2c", "1/3", "2/3", 0.25]], "relaxed_in": "r²SCAN", "starting_structure": "a measured one from the Crystallography Open Database"}, "ground_state": {"method": "r²SCAN", "program": "dft", "energy_above_hull_meV_per_atom": 0, "magnetic_order": "antiferromagnetic"}, "notes_on_the_results": {"notes": ["In this calculation it is an insulator.", "All of one atom's couplings add up to: Ni +188 meV. In such a sum each counts as positive where it favours this order. The model fades them out between 7 and 14 Å, and each sum is of the faded ones, though the chief couplings are given whole. In the model, parallel spins lie 167 meV per spin above this order, with the structure held.", "In the model this order is stable against every small turn, so no spiral, canting or other order lies lower."]}, "run_times": {"this_property": ["r²SCAN single point (4 atoms, 320 k-points, spin-polarised, light settings): 11 s on 4 vCPUs (Intel Xeon).", "r²SCAN single point with exchange couplings (4 atoms, 486 k-points, spin-polarised): 5.0 min on 4 vCPUs (Intel Xeon).", "UppASD, classical Heisenberg Monte Carlo temperature scan with the model's ground state and spin waves (2 spins and 364 couplings per cell, supercells of some thousands of spins): 21 s on 16 vCPUs (Intel Xeon).", "Together these used 26 vCPU-minutes."]}}